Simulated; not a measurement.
{"formula": "NbMn4In", "space_group": "F-43m", "property": "magnetic ground state among collinear orders", "method": {"name": "r²SCAN", "program": "dft", "known_error": "On metals of V to Ni other than oxides and halides in our tests, it told rightly whether a magnet has a net moment or is an antiferromagnet in 82 of 96, made strong magnets' net moments 14% too large on average, and gave moments to 13 of 22 that have no magnetic order. Its competing phases and elements may have used any of our builds. Put on one zero, their energies agreed within 0.13 meV per atom in nine of ten, but about one magnetic run in fifty ended in another state."}, "notes": ["The moments are spins alone, and a site's is that within a sphere whose radius is about 0.4 of its atom's shortest bond.", "Plain r²SCAN's moments in the antiferromagnetic metals that we tested were about right where the measured ones are large, but 1 to 2 μB too high where those are about 2 μB or less. Plain r²SCAN also gives moments, small or large, to many metals that have no magnetic order."], "caution": "Some of these results are doubtful; see the notes after them.", "structure": {"cell": {"a": 7.077}, "sites": [["Nb", "4a", 0, 0, 0], ["Mn", "16e", 0.6244, 0.6244, 0.6244], ["In", "4c", 0.25, 0.25, 0.25]], "relaxed_in": "r²SCAN", "starting_structure": "a calculated one from the Alexandria database"}, "values": {"magnetic_order": "antiferromagnetic", "kind_of_order_is_decided_in_this_method": true, "net_moment_μB_per_formula_unit": 0.0, "site_moments_μB": {"Mn": [2.84, -2.84]}, "list_of_orders": [{"order": "the ground state's order (spins opposed in none of the Mn–Mn pairs at 2.45 Å, 2/3 at 2.52 Å and 2/3 at 4.31 Å)", "energy_meV_per_magnetic_atom": -151}, {"order": "spins opposed in 2/3 of the Mn–Mn pairs at 2.45 Å, 2/3 at 2.52 Å and 1/3 at 4.31 Å", "energy_meV_per_magnetic_atom": -102}, {"order": "spins opposed in none of the Mn–Mn pairs at 2.45 Å, half at 2.52 Å, 3/4 of the Mn–Nb pairs at 2.91 Å and half of the Mn–Mn pairs at 4.31 Å (0.5 μB on Nb)", "energy_meV_per_magnetic_atom": -89}, {"order": "Mn opposed to Nb (spins opposed in none of the Mn–Mn pairs at 2.45 Å, none at 2.52 Å, all of the Mn–Nb pairs at 2.91 Å and none of the Mn–Mn pairs at 4.31 Å) (1.1 μB on Nb)", "energy_meV_per_magnetic_atom": 0}]}, "ground_state": {"method": "r²SCAN", "program": "dft", "energy_above_hull_meV_per_atom": 91}, "notes_on_the_results": {"notes": ["By their coarse meshes of k-points, the list's energies can be several meV off.", "Spins are opposed in 2/3 of the Mn–Mn pairs at 2.49 Å and in none at 2.51 Å. The spins form (100) layers 1.8 Å apart, two up and two down.", "This is the lowest state found from 17 collinear starts. The list's distances and energies, per Mn, are from rougher runs with fewer k-points, on the structure relaxed from parallel spins. With the two compared states relaxed and with the full k-points, this state lies 171 meV per Mn below the state that parallel spins led to. Some spins of a parallel start turned over by themselves, so there is no relaxed parallel state to compare with. The list leaves out further states, from −86 up.", "In its magnetic order, a distortion shifts atoms by up to 0.03 Å, which is averaged out in the structure that is given."]}}